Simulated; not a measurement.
{"formula": "SrBi2Nb2O9", "space_group": "Cmc2_1", "property": "point defect", "of": {"defect": "Bi vacancy"}, "method": {"name": "HSE06 supercell at one k-point, with the atoms held where r²SCAN left them after a search in PBEsol, and corrected for its size", "program": "VASP 6.6.1, with our DFT code for the band gap and the permittivities, and pydefect 0.10.1 for the correction"}, "notes": ["Charges from +3 to −3 were calculated, in a supercell of 112 atoms whose images lie 11.2 Å apart. There, at one mean-value k-point, away from Γ, VASP relaxed 49 defect structures with PBEsol, and then, with r²SCAN, the best at each charge that the defect held. A relaxation stops, often at its first step in the second functional, once it is predicted to gain under 4 meV more in the first or 8 meV in the second, and that gain is counted. One that runs out of steps may have up to 50 meV left. The size correction (after Kumagai and Oba) uses a static permittivity of 49 to 185 by axis.", "Each charge's spin was chosen at a k-point that splits degenerate levels, and in PBEsol unless another came close there, so a higher one may be the true one. Only the nearest neighbours are listed, so longer bonds may be left out.", "In such a compound of Bi and Nb, HSE06's gap may be too wide as well as too narrow, and the levels' depths err with it."], "caution": "Some of these results are doubtful; see the notes after them.", "structure": {"cell": {"a": 24.981, "b": 5.573, "c": 5.591}, "sites": [["Sr", "4a", 0, 0.25, 0], ["Bi", "8b", 0.1998, 0.2188, 0.078], ["Nb", "8b", 0.0835, 0.2504, 0.4966], ["O", "4a", 0, 0.297, 0.4636], ["O", "8b", 0.0675, 0.0188, 0.7378], ["O", "8b", 0.0847, 0.4754, 0.1987], ["O", "8b", 0.1567, 0.1833, 0.4613], ["O", "8b", 0.2501, 0.479, 0.2829]], "relaxed_in": "r²SCAN", "starting_structure": "a calculated one from the Materials Project"}, "values": {"host_band_gap_eV": 3.64, "stable_charges": null, "transition_levels": [{"charges": "+3/+2", "above_valence_band_eV": null, "below_conduction_band_eV": null}, {"charges": "+2/+1", "above_valence_band_eV": null, "below_conduction_band_eV": null}, {"charges": "+1/-3", "above_valence_band_eV": null, "below_conduction_band_eV": null}]}, "ground_state": {"method": "r²SCAN", "program": "our DFT code", "energy_above_hull_meV_per_atom": 0, "magnetic_order": "none"}, "notes_on_the_results": {"notes": ["VASP then ran HSE06 on seven of the defect's structures and on the perfect cell, with the atoms held. Those are the states that were stable in r²SCAN or might become so, and the hybrid hasn't tested any other charge. The valence-band top is the perfect cell's highest level, moved by r²SCAN's step from its k-point to the true top, and the gap of 3.6 eV is HSE06's by our DFT code. These values leave out spin–orbit coupling, which widens the ground state's gap by 0.02 eV.", "The study in r²SCAN has these doubts. A separate search, for the crystal's doping limits, found this defect lower, with a formation energy at the valence-band top of 11.81 eV at a charge of −4. So which charges are stable isn't settled, nor is any level or energy that this undercuts. With the Fermi level at the conduction-band bottom, Sr on Bi's site and a distant vacancy of Sr together cost 0.8 eV less, so there this vacancy may turn into such a pair. The hybrid ran only on its structures, so a level beside a charge of −4 isn't settled here either.", "As the Fermi level rises through the gap, the defect's charge seems to go from +3 to +2, then +1, then −3. (+3/+2) isn't settled, and came out 0.04 eV above the valence-band top and 3.60 eV below the conduction-band bottom. (+2/+1) isn't settled, and came out 1.22 eV above the valence-band top and 2.42 eV below the conduction-band bottom. (+1/−3) isn't settled: at a charge of −1, a further hole may well be held like the one before it, but this method can't show by how much. The charge of +1 may not be stable at all, since the state at a charge of −1 may lie lower.", "Counting from the valence-band top, the study from r²SCAN's energies, in the same gap, has (+3/+2) at 0.03 eV; (+2/+1) at 1.28 eV; (+1/−3) unsettled at 1.36 eV.", "At a charge of −3, its 5 nearest O (at first 2.16 to 2.57 Å away) move by 0.1 to 0.4 Å outwards. At a charge of +1, with two unpaired electrons and 97% of the atoms' spin on two O, one O atom nearby moves 1.1 Å towards the site, and then has 1 O at 1.22 Å, while one other O atom moves 1.1 Å towards the site. At a charge of +2, with one unpaired electron and 77% of the atoms' spin on two O, one O atom nearby moves 2.4 Å, into the empty site, and then has 2 O at 1.34 to 1.37 Å. At a charge of +3, one O atom nearby moves 2.1 Å, and then has 1 O at 1.38 Å, while one other O atom moves 2.0 Å towards the site, and 4 atoms have between them formed 2 O–O bonds of 1.38 Å.", "At a charge of +2, HSE06 leaves a force of 1.2 eV/Å, net of any in the perfect cell, on an atom, so that state might gain up to some tenths of an eV by relaxing.", "At a charge of −1 or above, the vacancy's holes can bond the anions around it in many ways. So further starting structures brought those anions together, or moved one towards the empty site. The most promising new structures, if any, were also relaxed in r²SCAN, and count where it finds them clearly lower. A still lower one isn't ruled out. That near the valence-band top, and at so high a charge, (+3/+2) may not lie in the gap at all, given the error of the correction for the cell's size.", "These further numbers aren't settled. By HSE06's own states, at +3, +2, +1, 0, −2 and −3, (+1/−3) lies 1.44 eV above the valence-band top.", "The remaining notes are on the crystal's structure and ground state.", "Without spin–orbit coupling, a wide gap in r²SCAN of an oxide of Bi is typically within about 10% of the measured edge of absorption."], "on_the_method": {"known_error": "This sort of defect wasn't checked systematically, but donors' levels deeper than 0.1 eV were 0.3 eV from measured ones on average, and anion vacancies' 0.5 eV."}}, "run_times": {"this_property": ["Our DFT code, r²SCAN single point (28 atoms, 36 k-points): 16 s on 4 vCPUs (Intel Xeon 6975P-C).", "Our DFT code, HSE06 single point (28 atoms, 36 k-points): 2.2 min on 16 vCPUs (AMD EPYC).", "Our DFT code, HSE06 single point with band energies (28 atoms, 36 k-points, bands at 1 k-point): 3.3 min on 16 vCPUs (AMD EPYC).", "Our DFT code, r²SCAN single point with band energies (28 atoms, 72 k-points, bands at 4 k-points): 15 s on 16 vCPUs (AMD EPYC).", "Our DFT code, r²SCAN DFPT Γ-point phonons, permittivity and Born charges with their ground state (28 atoms, 48 k-points, further k-points of its own for the field's response): 3.0 min on 16 vCPUs (AMD EPYC).", "pydefect, finite-size charge corrections, 71 runs: 2 to 11 s each on 4 vCPUs, summing to 4.2 min.", "Its runs, timed or not, include those on the perfect crystal, and the semilocal search for the defect's structures."]}}